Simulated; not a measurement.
{"material": "amorphous Ta₁O₁.₈₂N₀.₄₅ on monolayer WS₂", "family": "amorphous insulators on monolayer channels", "design": {"channel": "WS2", "host": "Ta", "guest": null, "share": 0.2, "nitrogen": 0.2}, "what": "one periodic stack of amorphous Ta₁O₁.₈₂N₀.₄₅ and monolayer WS₂, with two interfaces", "formula": "Ta34W12H8N16O65S24", "method": "A stack is periodic, with one perfect trigonal prismatic sheet of 12 formula units between the two faces of a film of the insulator. The film was melted and quenched alone by the learned potential PET-MAD, with every mass set to 25 u, and four hydrogens on each face, which extra anions balance (two H₂O in an oxide). Restraints kept it within 21 Å, the anions apart, and each hydrogen on an anion near its face. That potential, with D3's dispersion, laid the sheet on the film and set the stack's height. Then r²SCAN+rVV10 relaxed its atoms for up to about eight steps at Γ, and r²SCAN at one other k-point lined up the sheet and the film's middle by the potentials at their atoms. The insulator's edges are medians over 6 cells of the glass alone, which PET-MAD quenched and r²SCAN relaxed. They are from PBE0 with 1/ε∞ of exact exchange, in one snapshot of PET-MAD's zero-point and 300 K vibrations. The sheet is cut from the 2H crystal, as r²SCAN+rVV10 relaxes that. Its edges are the free sheet's in HSE06, each moved as spin–orbit coupling moves r²SCAN's. The code is our DFT code, but for the crystal, the spin–orbit shifts and the glass's ε∞, which are VASP's.", "check_against_measurements": {"summary": "This method failed its check, against 20 barriers for holes by photoemission on MoS₂ and WS₂ of one or more layers. A change of insulator was 1.31 eV off (root mean square), where 0.5 was allowed and predicting no change gives 1.28. The values were 1.0 eV off, and the worst, one each of TiO₂ and ZnO, 2.5 eV. Three changes of channel on silica were 0.95 eV off, against 0.57. Six conduction edges by internal photoemission were from 0.4 eV too low to 1.4 eV too high. These figures are from before hydrogen was tethered to the anions in the melt. The channel's gap, which the barrier for electrons subtracts, is unchecked, as are the density, the permittivity and the bonds.", "properties": {}}, "caveats": ["The barriers rest on the dipoles of the film's faces, which the potential and the assumed amount of hydrogen set, and the standard errors leave that out. The potential feels no long-range field, and nothing keeps a film unpolarised. So a stack's barriers are for the film's middle, between faces whose own can differ by 2 eV. An insulator that is grown on a sheet may meet it quite differently, and its screening of the sheet's gap isn't included.", "A stack has a gap if r²SCAN gives it over 0.3 eV at its one k-point. The others are averaged in, and the mean is unsound if they are the majority.", "By our own rule, a cell is partly crystallised if its cations' strongest Bragg peak is over half a perfect crystal's. Glassy ones have 0.15 to 0.4 of it, and some lie between.", "The hybrid's gaps of these glasses can miss those of real films by about 2 eV either way. Silica's is 9.9 eV against a measured 8.9 (Afanas'ev and Stesmans, 2000).", "The quick quench leaves defects in some films, such as molecules of water, or silicon with under four anions."], "this_stack": {"electron_barrier_ev": 0.746, "hole_barrier_ev": 1.34, "r2scan_gap_at_one_k_point_ev": 2.401}, "mean_of_all_stacks": {"electron_barrier_ev": 0.338, "hole_barrier_ev": 1.748, "percent_with_a_gap": 100.0}, "partly_crystallised": false, "strongest_bragg_peak_of_the_cations": 0.248, "closest_pair_across_without_hydrogen": {"atoms": "S–O", "angstrom": 2.82}, "hydrogens_on_no_anion": 0, "oxygens_with_two_or_more_hydrogens": 0, "quench_ps": 13.8, "structure_from_learned_potential": {"lattice_angstrom": [[10.97, 0.0, 0.0], [-5.485, 9.5, 0.0], [0.0, 0.0, 26.169]], "sites_fractional": [["W", 0.1593, 0.6677, 0.046], ["S", 0.8251, 0.3344, 0.9864], ["S", 0.8269, 0.3338, 0.1037], ["W", 0.3244, 0.0004, 0.0472], ["S", 0.9924, 0.6685, 0.9864], ["S", 0.9927, 0.6677, 0.1056], ["W", 0.1586, 0.1681, 0.0465], ["S", 0.8252, 0.834, 0.987], ["S", 0.8257, 0.8365, 0.1056], ["W", 0.3254, 0.5013, 0.0465], ["S", 0.993, 0.1678, 0.9859], ["S", 0.9919, 0.1683, 0.1057], ["W", 0.4918, 0.8345, 0.0463], ["S", 0.1603, 0.502, 0.9861], ["S", 0.1586, 0.5013, 0.1059], ["W", 0.4915, 0.3348, 0.0474], ["S", 0.1589, 0.001, 0.9869], ["S", 0.1577, 0.0011, 0.1064], ["W", 0.6587, 0.6682, 0.0468], ["S", 0.3261, 0.3347, 0.9871], ["S", 0.3249, 0.335, 0.1067], ["W", 0.8257, 0.0024, 0.0458], ["S", 0.4927, 0.6678, 0.9868], ["S", 0.4925, 0.6685, 0.1062], ["W", 0.6577, 0.1667, 0.0461], ["S", 0.3257, 0.8359, 0.9867], ["S", 0.3251, 0.834, 0.1062], ["W", 0.8263, 0.5021, 0.046], ["S", 0.489, 0.1678, 0.9884], ["S", 0.4928, 0.168, 0.1066], ["W", 0.9922, 0.8347, 0.0465], ["S", 0.6579, 0.5006, 0.9872], ["S", 0.6604, 0.5019, 0.1064], ["W", 0.9944, 0.3346, 0.0455], ["S", 0.658, 0.0012, 0.9863], ["S", 0.659, 0.0017, 0.1057], ["N", 0.4284, 0.9348, 0.587], ["Ta", 0.9402, 0.7686, 0.7939], ["Ta", 0.4635, 0.9914, 0.3493], ["O", 0.0441, 0.1182, 0.5658], ["O", 0.171, 0.6297, 0.7365], ["O", 0.2252, 0.166, 0.757], ["O", 0.125, 0.0629, 0.6656], ["N", 0.6111, 0.3853, 0.6018], ["O", 0.2256, 0.4287, 0.7178], ["O", 0.8117, 0.3703, 0.3908], ["Ta", 0.9322, 0.9233, 0.6905], ["O", 0.8669, 0.8291, 0.8677], ["Ta", 0.7631, 0.5284, 0.2389], ["O", 0.0199, 0.7534, 0.4773], ["O", 0.7669, 0.606, 0.4252], ["Ta", 0.5569, 0.153, 0.7131], ["Ta", 0.6443, 0.7537, 0.5447], ["O", 0.0292, 0.4382, 0.306], ["O", 0.8989, 0.5784, 0.7639], ["Ta", 0.4824, 0.1616, 0.8436], ["Ta", 0.5986, 0.007, 0.5509], ["Ta", 0.8287, 0.633, 0.4992], ["O", 0.7931, 0.4364, 0.4915], ["N", 0.2443, 0.0482, 0.4501], ["Ta", 0.1887, 0.4959, 0.5361], ["O", 0.5379, 0.3212, 0.4384], ["O", 0.3527, 0.6936, 0.8241], ["Ta", 0.9913, 0.0101, 0.344], ["N", 0.6636, 0.9495, 0.8317], ["Ta", 0.4604, 0.4095, 0.3104], ["Ta", 0.2096, 0.2183, 0.8253], ["Ta", 0.8538, 0.9798, 0.8311], ["O", 0.3809, 0.3702, 0.3931], ["O", 0.0417, 0.1044, 0.4693], ["O", 0.6797, 0.5557, 0.7004], ["O", 0.1687, 0.6537, 0.5498], ["O", 0.1806, 0.1487, 0.3597], ["O", 0.6004, 0.5516, 0.3482], ["N", 0.3367, 0.2587, 0.5314], ["Ta", 0.3593, 0.1832, 0.3964], ["N", 0.1041, 0.3986, 0.6098], ["O", 0.5228, 0.6627, 0.4212], ["O", 0.7893, 0.1624, 0.5727], ["Ta", 0.939, 0.5116, 0.3482], ["O", 0.0153, 0.1581, 0.2915], ["Ta", 0.2216, 0.528, 0.7879], ["O", 0.0876, 0.8175, 0.8339], ["Ta", 0.4852, 0.8838, 0.8046], ["Ta", 0.9724, 0.2088, 0.4408], ["O", 0.7215, 0.6184, 0.8044], ["O", 0.0785, 0.6659, 0.3824], ["N", 0.0366, 0.8291, 0.7265], ["O", 0.3798, 0.0814, 0.6728], ["O", 0.717, 0.8441, 0.6936], ["O", 0.0943, 0.3461, 0.3931], ["Ta", 0.2343, 0.83, 0.5838], ["Ta", 0.5718, 0.8543, 0.6675], ["O", 0.5951, 0.3479, 0.8173], ["O", 0.0468, 0.3419, 0.5007], ["Ta", 0.2764, 0.4768, 0.6511], ["Ta", 0.4867, 0.4234, 0.5647], ["O", 0.6182, 0.0487, 0.6737], ["Ta", 0.4275, 0.7561, 0.4462], ["N", 0.021, 0.146, 0.8485], ["O", 0.2896, 0.5819, 0.4743], ["O", 0.8649, 0.6205, 0.5675], ["Ta", 0.3018, 0.1922, 0.6904], ["Ta", 0.9575, 0.1942, 0.6032], ["Ta", 0.6885, 0.4523, 0.7563], ["O", 0.1711, 0.9469, 0.5583], ["N", 0.8478, 0.5719, 0.3021], ["O", 0.2823, 0.96, 0.3581], ["O", 0.4972, 0.3022, 0.7237], ["O", 0.8998, 0.8689, 0.291], ["O", 0.5809, 0.1415, 0.5066], ["N", 0.8949, 0.9225, 0.7686], ["O", 0.3562, 0.5183, 0.5669], ["O", 0.8872, 0.0617, 0.3854], ["O", 0.0638, 0.4514, 0.8201], ["O", 0.6183, 0.1811, 0.8925], ["O", 0.9165, 0.0952, 0.663], ["O", 0.3806, 0.9397, 0.859], ["O", 0.796, 0.3897, 0.2121], ["N", 0.303, 0.4289, 0.2942], ["O", 0.3, 0.8269, 0.4481], ["O", 0.4723, 0.8406, 0.3743], ["Ta", 0.1433, 0.8474, 0.4231], ["O", 0.2982, 0.4128, 0.8173], ["O", 0.879, 0.785, 0.6425], ["O", 0.7333, 0.316, 0.7298], ["N", 0.4952, 0.0689, 0.7775], ["O", 0.4435, 0.23, 0.326], ["Ta", 0.7507, 0.5622, 0.6305], ["O", 0.8362, 0.7026, 0.2057], ["O", 0.8186, 0.8119, 0.5169], ["O", 0.1752, 0.7725, 0.6489], ["Ta", 0.5709, 0.5217, 0.4249], ["N", 0.5584, 0.8509, 0.5006], ["N", 0.3228, 0.1696, 0.8652], ["O", 0.5389, 0.1257, 0.3992], ["O", 0.5473, 0.0384, 0.2839], ["Ta", 0.6871, 0.2724, 0.455], ["O", 0.7908, 0.1702, 0.4553], ["O", 0.6132, 0.6242, 0.6017], ["O", 0.3504, 0.3505, 0.642], ["O", 0.0098, 0.878, 0.3843], ["N", 0.597, 0.5496, 0.5053], ["O", 0.9006, 0.537, 0.6604], ["O", 0.4862, 0.8319, 0.7358], ["N", 0.6555, 0.8872, 0.5946], ["O", 0.3997, 0.6714, 0.6524], ["Ta", 0.0439, 0.6667, 0.704], ["Ta", 0.176, 0.0944, 0.517], ["Ta", 0.1227, 0.3344, 0.3209], ["O", 0.5672, 0.4479, 0.2479], ["H", 0.8715, 0.7907, 0.2248], ["H", 0.8123, 0.3584, 0.1791], ["H", 0.8799, 0.7761, 0.3025], ["H", 0.5757, 0.1219, 0.2639], ["H", 0.6758, 0.5985, 0.8372], ["H", 0.2772, 0.8908, 0.8559], ["H", 0.6221, 0.1035, 0.9082], ["H", 0.9483, 0.8545, 0.8889]]}, "structure_after_r2scan": {"lattice_angstrom": [[10.97, 0.0, 0.0], [-5.485, 9.5, 0.0], [0.0, 0.0, 26.169]], "sites_fractional": [["W", 0.1374, 0.6201, 0.0447], ["S", 0.8049, 0.2869, 0.9849], ["S", 0.8048, 0.2865, 0.103], ["W", 0.3028, 0.953, 0.0459], ["S", 0.9711, 0.6213, 0.9847], ["S", 0.9709, 0.6202, 0.1047], ["W", 0.1375, 0.1204, 0.0452], ["S", 0.8039, 0.7869, 0.9853], ["S", 0.8037, 0.7883, 0.1047], ["W", 0.3042, 0.4541, 0.0451], ["S", 0.9717, 0.1203, 0.9846], ["S", 0.9706, 0.1206, 0.1048], ["W", 0.4708, 0.7873, 0.0448], ["S", 0.1386, 0.4544, 0.9844], ["S", 0.1373, 0.4537, 0.1049], ["W", 0.4703, 0.2869, 0.0455], ["S", 0.1375, 0.9538, 0.9851], ["S", 0.1362, 0.9536, 0.1055], ["W", 0.6372, 0.6204, 0.045], ["S", 0.3043, 0.2874, 0.9854], ["S", 0.3038, 0.2875, 0.1053], ["W", 0.8041, 0.9545, 0.0446], ["S", 0.4708, 0.6205, 0.9849], ["S", 0.471, 0.621, 0.105], ["W", 0.6359, 0.1195, 0.0446], ["S", 0.3039, 0.7878, 0.9851], ["S", 0.3038, 0.7858, 0.1051], ["W", 0.8044, 0.4544, 0.0444], ["S", 0.4669, 0.1185, 0.9862], ["S", 0.4707, 0.1202, 0.1056], ["W", 0.9706, 0.7873, 0.0452], ["S", 0.6363, 0.4531, 0.9849], ["S", 0.6386, 0.4543, 0.1051], ["W", 0.9726, 0.2874, 0.0443], ["S", 0.6369, 0.954, 0.9844], ["S", 0.6374, 0.954, 0.1047], ["N", 0.4579, 0.9487, 0.5934], ["Ta", 0.9384, 0.7913, 0.7939], ["Ta", 0.4776, 0.013, 0.349], ["O", 0.037, 0.1293, 0.5662], ["O", 0.1764, 0.6614, 0.7402], ["O", 0.2318, 0.1863, 0.7548], ["O", 0.1285, 0.0815, 0.6635], ["N", 0.6123, 0.4036, 0.604], ["O", 0.2322, 0.4617, 0.717], ["O", 0.8568, 0.3625, 0.4032], ["Ta", 0.9345, 0.9434, 0.6879], ["O", 0.8637, 0.8567, 0.8646], ["Ta", 0.7906, 0.5105, 0.2444], ["O", 0.0211, 0.7524, 0.4767], ["O", 0.7683, 0.6105, 0.4242], ["Ta", 0.565, 0.1781, 0.7111], ["Ta", 0.6577, 0.7763, 0.5441], ["O", 0.0668, 0.4413, 0.308], ["O", 0.901, 0.6015, 0.7641], ["Ta", 0.4832, 0.1809, 0.8425], ["Ta", 0.6167, 0.0317, 0.5487], ["Ta", 0.8269, 0.6349, 0.4983], ["O", 0.787, 0.4385, 0.4919], ["N", 0.2376, 0.0548, 0.4546], ["Ta", 0.1943, 0.5186, 0.5364], ["O", 0.539, 0.3159, 0.4349], ["O", 0.3694, 0.7175, 0.8221], ["Ta", 0.9726, 0.0092, 0.3495], ["N", 0.6694, 0.9877, 0.8296], ["Ta", 0.4823, 0.4019, 0.3087], ["Ta", 0.2145, 0.2406, 0.8227], ["Ta", 0.8569, 0.0094, 0.8272], ["O", 0.3811, 0.3817, 0.3952], ["O", 0.0558, 0.1419, 0.4699], ["O", 0.6874, 0.582, 0.6996], ["O", 0.191, 0.6847, 0.5517], ["O", 0.1721, 0.1628, 0.3653], ["O", 0.6072, 0.5521, 0.3468], ["N", 0.3347, 0.275, 0.5329], ["Ta", 0.3444, 0.1891, 0.401], ["N", 0.1109, 0.4177, 0.609], ["O", 0.533, 0.6761, 0.42], ["O", 0.7905, 0.195, 0.5762], ["Ta", 0.9764, 0.5012, 0.3553], ["O", 0.0188, 0.1514, 0.2953], ["Ta", 0.2285, 0.5528, 0.7881], ["O", 0.0844, 0.8383, 0.834], ["Ta", 0.4902, 0.9086, 0.8009], ["Ta", 0.9692, 0.2323, 0.4437], ["O", 0.7219, 0.6412, 0.8038], ["O", 0.1002, 0.6773, 0.3833], ["N", 0.0339, 0.8493, 0.7252], ["O", 0.3859, 0.0998, 0.6707], ["O", 0.72, 0.8689, 0.6879], ["O", 0.1033, 0.3629, 0.3954], ["Ta", 0.2588, 0.8577, 0.5879], ["Ta", 0.5761, 0.8853, 0.6631], ["O", 0.5908, 0.3684, 0.8153], ["O", 0.0446, 0.3711, 0.5011], ["Ta", 0.285, 0.5006, 0.65], ["Ta", 0.4907, 0.4404, 0.5644], ["O", 0.6382, 0.0826, 0.6728], ["Ta", 0.434, 0.7683, 0.4454], ["N", 0.0253, 0.171, 0.8457], ["O", 0.2965, 0.5946, 0.4736], ["O", 0.8691, 0.6312, 0.5668], ["Ta", 0.3061, 0.2096, 0.6883], ["Ta", 0.9584, 0.2147, 0.6039], ["Ta", 0.6901, 0.4738, 0.7557], ["O", 0.1939, 0.9712, 0.5608], ["N", 0.8606, 0.5321, 0.3102], ["O", 0.2995, 0.9873, 0.3686], ["O", 0.5037, 0.3256, 0.7201], ["O", 0.8526, 0.8537, 0.3042], ["O", 0.5633, 0.144, 0.5063], ["N", 0.8968, 0.9475, 0.7656], ["O", 0.3605, 0.5352, 0.5665], ["O", 0.8807, 0.0731, 0.3911], ["O", 0.0737, 0.4782, 0.8223], ["O", 0.6169, 0.204, 0.8932], ["O", 0.9271, 0.125, 0.6652], ["O", 0.3824, 0.9592, 0.855], ["O", 0.8313, 0.383, 0.213], ["N", 0.3188, 0.4065, 0.2907], ["O", 0.3089, 0.8425, 0.4534], ["O", 0.461, 0.848, 0.3737], ["Ta", 0.15, 0.8522, 0.4253], ["O", 0.3052, 0.4351, 0.8155], ["O", 0.8823, 0.8056, 0.639], ["O", 0.7394, 0.3405, 0.7309], ["N", 0.4974, 0.0933, 0.775], ["O", 0.4516, 0.2233, 0.3339], ["Ta", 0.7575, 0.5832, 0.6303], ["O", 0.8558, 0.6867, 0.2137], ["O", 0.824, 0.8183, 0.5121], ["O", 0.1824, 0.7928, 0.6502], ["Ta", 0.5718, 0.5287, 0.4247], ["N", 0.5615, 0.8616, 0.5009], ["N", 0.3229, 0.1876, 0.8635], ["O", 0.5994, 0.1361, 0.395], ["O", 0.536, 0.0305, 0.2803], ["Ta", 0.6879, 0.2698, 0.4562], ["O", 0.7854, 0.1619, 0.4725], ["O", 0.6171, 0.641, 0.5993], ["O", 0.3537, 0.3709, 0.6421], ["O", 0.0211, 0.8899, 0.3848], ["N", 0.5998, 0.5538, 0.5033], ["O", 0.906, 0.5571, 0.6605], ["O", 0.4931, 0.8617, 0.7309], ["N", 0.692, 0.9221, 0.5899], ["O", 0.4096, 0.696, 0.6486], ["Ta", 0.0461, 0.6884, 0.7049], ["Ta", 0.1748, 0.1099, 0.5203], ["Ta", 0.1478, 0.3249, 0.3256], ["O", 0.5923, 0.4242, 0.249], ["H", 0.878, 0.7751, 0.2297], ["H", 0.8354, 0.3512, 0.1785], ["H", 0.8338, 0.7644, 0.3187], ["H", 0.5722, 0.1024, 0.2546], ["H", 0.6735, 0.6206, 0.8361], ["H", 0.2788, 0.9102, 0.853], ["H", 0.6611, 0.1467, 0.8905], ["H", 0.9398, 0.8814, 0.8886]]}, "definitions": "The barrier for holes is the channel's valence edge less the insulator's, and that for electrons is the insulator's conduction edge less the channel's. By our own rule, the glass's valence edge passes over one filled level for every 20 anions, which in oxides usually puts it 0.2 to 0.7 eV under the highest, and with nitrogen can put it further. Its conduction edge passes over up to as many empty levels that are spread over fewer than ten atoms.", "run_times": ["r²SCAN and HSE06 on the channel in our DFT code, 2 runs (3 to 12 atoms): 22 to 28 s each on 16 vCPUs (AMD EPYC, Intel Xeon).", "melt, quench and vibrations of the glass with PET-MAD, 6 runs (98 atoms): 875 to 1,927 s each on 4 vCPUs (AMD EPYC, Intel Xeon).", "r²SCAN relaxation of the glass in our DFT code, 6 runs (98 atoms): 231 to 606 s each on 16 vCPUs (AMD EPYC, Intel Xeon).", "levels of the glass in our DFT code, once with HSE06 and twice with dielectric-dependent PBE0, 6 runs (98 atoms): 158 to 317 s each on 16 vCPUs (AMD EPYC).", "melt and quench of the film with PET-MAD, 16 runs (123 atoms): 1,409 to 2,409 s each on 4 vCPUs (AMD EPYC).", "relaxation of the sheet on the film with PET-MAD and D3, 16 runs (159 atoms): 415 to 736 s each on 4 vCPUs (AMD EPYC).", "r²SCAN+rVV10 relaxation of the stack in our DFT code, 16 runs (159 atoms): 61 to 128 s each on 16 vCPUs (AMD EPYC, Intel Xeon)."]}